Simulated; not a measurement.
{"formula": "TiNiP", "space_group": "Pnma", "property": "optical response and colour of a metal", "method": {"name": "r²SCAN", "program": "dft", "known_error": "In our tests on 21 metals, its reflectance near 633 nm missed the measured one by 4 percentage points in the median, but by 19 to 28 in copper, TiN and AuAl₂, and in an earlier test by 38 in VN."}, "notes": ["The spectrum is that of independent particles, without local fields or spin–orbit coupling. The free electrons' damping isn't calculated, but taken as 0.1 eV. The transitions between bands are smeared by 0.1 eV, and their lifetimes, which would smooth peaks and dips, are left out.", "A reflectance is a flat surface's at normal incidence, and the colour is that of its mirror reflection in daylight. They and ε are means over polarisations. The film is free-standing and has that mean ε, and the sunlight is AM1.5G. The sphere is far smaller than the wavelength, and a value for a range is a mean over photon energy. The dip is the lowest clear local minimum from 390 to 750 nm, and its place is only rough.", "The lowest plasmon is taken as the first energy at which ε₁ rises through zero with an ε₂ under 2, or under 5 if that zero is sharp. The strongest peak of energy loss can lie far higher. Over 8 eV ε₁ often grazes zero, so the plasmon can be many eV wide, and another zero could have counted. Its energy hasn't been tested against measurement."], "caution": "The crystal's structure or ground state is in some doubt; see the notes after the results.", "values": {"unscreened_plasma_energy_of_free_electrons_eV": 2.28, "least_unscreened_plasma_energy_over_polarisations_eV": 1.99, "polarisation_of_plasmon_and_onset": "along a", "lowest_plasmon_eV": 20.9, "interband_onset_eV": null, "reflectance_percent": {"450 nm": 46, "550 nm": 51, "633 nm": 50, "650 nm": 50}, "permittivity_at_633_nm": {"ε1": 6.1, "ε2": 21}, "dip_in_reflectance": {"wavelength_nm": 460, "reflectance_percent": 45}, "interband_ε2": {"0.5 eV": 55, "0.75 eV": 21, "1 eV": 23, "1.25 eV": 26, "1.5 eV": 29, "2 eV": 21, "3 eV": 17, "5 eV": 8.3}, "colour_CIELAB": {"L*": 76, "a*": -1, "b*": 4, "C*": 4}, "sunlight_absorbed_by_an_opaque_piece_percent": 47, "daylight_through_a_10_nm_film_percent": 22, "width_of_hyperbolic_range_eV": 0.0, "absorption_of_a_small_sphere_in_water_um2_per_um3": {"400 to 700 nm": 12, "700 to 1350 nm": 4.5}, "mean_interband_ε2_from_800_to_2500_nm": 27}, "structure": {"cell": {"a": 6.039, "b": 3.554, "c": 6.879}, "sites": [["Ti", "4c", 0.0249, 0.25, 0.1756], ["Ni", "4c", 0.1474, 0.25, 0.5641], ["P", "4c", 0.2701, 0.25, 0.878]], "relaxed_in": "r²SCAN", "starting_structure": "a calculated one from the Materials Project"}, "ground_state": {"method": "r²SCAN", "program": "dft", "energy_above_hull_meV_per_atom": 0, "magnetic_order": "none"}, "notes_on_the_results": {"notes": ["The DFT code found the electrons' ground state again for the spectrum, with its own PAW datasets, at the structure that an earlier build had relaxed. The spectrum's ε₁ includes, at each photon energy, the part from the empty bands above those that are summed, and from the atoms' cores where their datasets allow that.", "The free electrons' plasma energy is 2.28 eV (2.6 along a, 2.0 along b and 2.2 along c). The plasmon is given for light polarised along a, where the crystal conducts best. That polarisation's ε₁ first rises through zero at 0.70 eV, but with an ε₂ of 22 that is too damped to count as a plasmon. The lowest zero that is sharp, or has little loss, is the plasmon at 20.90 eV.", "Up to 8 eV, the mean ε₂ of the transitions between bands has local peaks of 29 at 1.4 eV and 9.8 at 6.2 eV. For light polarised along a, the ε₂ of the transitions between bands is already over 1 at 0.3 eV, the lowest energy that is looked at, so no onset is given. A clear window, in which it stays under 1 just above the plasmon, is looked for only where the plasmon lies under 5 eV.", "At 633 nm, by axis, ε is 4.8 + 15i along a, 7.7 + 19i along b and 5.8 + 29i along c. Depending on the polarisation, it reflects 45% along a, 48% along b and 57% along c, a contrast of 12 points.", "The absorption of a small sphere of it in water has no strong, clear peak between 0.5 and 5 eV, but rises to 43 μm² per μm³ by 5 eV. The sphere's plasmon needs ε₁ near −3.5 and a small ε₂.", "From 2.90 eV to 3.77 eV, ε₁ is negative for one polarisation and positive for another, and that is the widest of several such stretches. But to count as hyperbolic it has to be larger in size than ε₂ in both, and no such range is 0.05 eV wide. Within that stretch it comes nearest at 3.12 eV, where ε is 3.3 + 17i along a, 0.47 + 14i along b and −2.7 + 15i along c.", "The remaining notes are on the crystal's structure and ground state.", "Learned potentials relaxed some other structures of this formula and put them higher, and DFT didn't calculate them, so one may still be lower."]}, "run_times": {"this_property": ["r²SCAN single point with independent-particle optics (12 atoms, 400 k-points, 90 empty bands, k·p interpolation between 200 of the k-points): 2.3 min on 16 vCPUs (Intel Xeon)."]}}